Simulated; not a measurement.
{"formula": "MnPtCl6", "space_group": "C2", "property": "one free layer's structure and bands, and the energy to peel it off the crystal", "method": {"name": "r²SCAN+U+rVV10 (U = 1.7 eV on Mn), with HSE06 for the gap that is marked so", "program": "dft", "known_error": "Layers with moments or a Hubbard U are all but untested against measurement, and in our tests of r²SCAN+rVV10 on others its exfoliation energies lay within the wide scatter of measurements for three crystals and 35% under the one measurement for a fourth, the gaps of 11 monolayers were on average a fifth narrower than tunnelling spectra give on a substrate (which itself narrows them), and the ionisation energies of three dichalcogenides were within 0.15 eV of the usual values on a substrate, so that with the narrow gaps their affinities came out 0.4 to 0.6 eV too large, while wide-gap BN's ionisation energy was 1.5 eV too small. Those tests were all without HSE06."}, "notes": ["The layer's gap and levels depend on the Hubbard U, and on the program: in our tests on three such layers, two programs' gaps differed by 0.03 to 0.5 eV.", "The layer's other figures leave out spin–orbit coupling.", "The free layer keeps the order of spins that it has within the crystal, and no other was tried.", "The shortest contact between the crystal's layers is Cl–Cl.", "The layer was relaxed with about 14 Å of vacuum between its images, keeping its symmetry, and wasn't tested for distortions or unstable vibrations. Its cell is converged to about 0.3% by its stress, with any steps made between relaxations in fixed cells.", "The space group and the ground state are the bulk crystal's, as are the sizes of the errors in the later notes, though their warnings about the method hold for the layer too.", "The remaining notes are on the crystal's structure and ground state.", "In our tests on five chlorides and bromides, the gap in r²SCAN with a U was up to 1.5 eV too narrow.", "r²SCAN+U+rVV10 can choose the wrong magnetic order, or give one to a crystal that really has none."], "caution": "Some of these results are doubtful; see the notes after them.", "values": {"exfoliation_energy_meV_per_Å2": 12.5, "exfoliation_energy_meV_per_atom": 52, "layer_band_gap_eV": 1.97, "layer_gap_is_direct": null, "layer_least_direct_gap_within_one_spin_eV": 1.99, "layer_least_direct_gap_at": "a point 0.7 of the way from Γ to K", "layer_band_gap_hse06_eV": 2.96, "layer_band_gap_with_spin_orbit_eV": 1.97, "layer_ionisation_energy_eV": 7.31, "layer_electron_affinity_eV": 5.35, "layer_magnetic_order": "ferromagnetic", "layer_net_moment_μB_per_formula_unit": 5.0, "layer_thickness_between_outermost_nuclei_Å": 2.72, "layer_strain_when_freed_percent": {"least": -0.2, "greatest": 0.4}, "layer_spacing_in_the_crystal_Å": 5.74, "shortest_contact_between_layers_Å": 3.56}, "structure": {"free_layer": {"layer_group_in_its_standard_setting": "p312", "cell": {"a": 6.201, "b": 6.201, "gamma": 120.0}, "columns": ["element", "x", "y", "height_Å", "moment_within_its_sphere_μB"], "atoms": [["Mn", 0.3333, 0.6667, 0.0, 4.49], ["Pt", 0.6667, 0.3333, 0.0, 0.01], ["Cl", 0.3638, 0.3388, -1.36, 0.03], ["Cl", 0.6612, 0.025, -1.36, 0.03], ["Cl", 0.975, 0.6362, -1.36, 0.03], ["Cl", 0.3638, 0.025, 1.36, 0.03], ["Cl", 0.6612, 0.6362, 1.36, 0.03], ["Cl", 0.975, 0.3388, 1.36, 0.03]], "relaxed_in": "r²SCAN+U+rVV10 (U = 1.7 eV on Mn)"}, "bulk_crystal": {"cell": {"a": 6.214, "b": 10.696, "c": 6.085, "beta": 109.38}, "sites": [["Mn", "2a", 0, 0, 0], ["Pt", "2a", 0, 0.6664, 0], ["Cl", "4c", 0.2246, 0.821, 0.2392], ["Cl", "4c", 0.2321, 0.5136, 0.2372], ["Cl", "4c", 0.232, 0.6648, 0.7674]], "relaxed_in": "r²SCAN+U+rVV10 (U = 1.7 eV on Mn)", "starting_structure": "a guess, made by putting other elements into another crystal's structure, and relaxing or resizing it with learned potentials"}}, "ground_state": {"method": "r²SCAN+U+rVV10", "program": "dft", "energy_above_hull_meV_per_atom": 0, "magnetic_order": "ferromagnetic", "kind_of_order_is_decided_in_this_method": false}, "notes_on_the_results": {"notes": ["The layer's gap comes out indirect, with its valence top at K and its conduction bottom at a point 0.6 of the way from Γ to K, but by under 0.1 eV, too little for the method to settle.", "In HSE06, by the DFT code, at the same positions and without spin–orbit coupling, the layer's gap is 2.96 eV. The crystal's gap in HSE06 is 2.52 eV.", "In the DFT code's r²SCAN+U+rVV10, the layer's gap is 1.97 eV with spin–orbit coupling and 1.97 eV without. The run with the coupling was started with the spins along the layer's normal.", "The remaining notes are on the crystal's structure and ground state.", "The magnetic order is undecided, since the lowest states are too close to rank with confidence.", "The gap depends on the order: in r²SCAN+U+rVV10 and on the same k-points, another state, with opposed spins and no net moment, has a gap that is 0.14 eV wider."]}, "run_times": {"this_property": ["r²SCAN+U+rVV10 single point, 6 runs (8 atoms, spin-polarised): from 15 s to 45 s (both of those: 80 k-points) on 4 vCPUs, summing to 2.4 min.", "r²SCAN+U+rVV10 single point, 3 runs (8 atoms, 80 k-points, spin-polarised): 8 to 17 s each on 16 vCPUs, summing to 34 s.", "r²SCAN+U+rVV10 relaxation in a fixed cell, 4 runs (8 atoms, 16 k-points, spin-polarised, cell with vacuum, 4 steps): 8 to 27 s each on 16 vCPUs, summing to 54 s.", "r²SCAN+U+rVV10 single point with band energies, 6 runs (8 atoms, 16 k-points, spin-polarised, cell with vacuum): from 10 s (bands at 22 k-points) to 40 s (bands at 50 k-points) on 16 vCPUs, summing to 2.1 min.", "r²SCAN+U+rVV10 single point with band energies (8 atoms, 12 k-points, bands at 15 k-points, spin-polarised, cell with vacuum): 43 s on 4 vCPUs (Intel Xeon).", "HSE06 single point with band energies, 2 runs (8 atoms, spin-polarised): 18 s (36 k-points, bands at 6 k-points) and 40 s (12 k-points, bands at 3 k-points, cell with vacuum) on 16 vCPUs (AMD EPYC).", "r²SCAN+U+rVV10+SOC single point with band energies (8 atoms, 12 k-points, bands at 15 k-points, cell with vacuum): 17 s on 16 vCPUs (Intel Xeon).", "Together these used 90 vCPU-minutes."]}}